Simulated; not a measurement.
{"formula": "LuAgO2", "space_group": "P6_3/mmc", "property": "band gap", "method": {"name": "HSE06, without phonons or spin–orbit coupling, but for the values that name the coupling", "program": "dft", "known_error": "In our tests on 80 compounds of Cu or Ag, HSE06 missed the measured gap by 0.35 eV on average, and was usually too narrow."}, "structure": {"cell": {"a": 3.4, "c": 12.464}, "sites": [["Ag", "2c", "1/3", "2/3", 0.25], ["Lu", "2a", 0, 0, 0], ["O", "4f", "1/3", "2/3", 0.0841]], "relaxed_in": "r²SCAN", "starting_structure": "a calculated one from the Open Quantum Materials Database"}, "values": {"band_gap_eV": 3.54, "gap_type": "indirect", "valence_top_at": "M", "conduction_bottom_at": "Γ", "least_direct_gap_eV": 3.98, "least_direct_gap_at": "Γ", "band_gap_with_spin_orbit_eV": 3.48}, "ground_state": {"method": "r²SCAN", "program": "dft", "energy_above_hull_meV_per_atom": 0, "band_gap_eV": 2.53, "magnetic_order": "none"}, "notes_on_the_results": {"notes": ["The gap with spin–orbit coupling is HSE06's, less the 0.06 eV that the coupling takes from the gap in r²SCAN on this structure."]}, "run_times": {"this_property": ["HSE06 single point with band energies (8 atoms, 98 k-points, bands at 4 k-points): 20 s on 16 vCPUs (Intel Xeon).", "r²SCAN+SOC single point with band energies (8 atoms, 98 k-points, with a search for the band edges over many further k-points): 4 s on 16 vCPUs (AMD EPYC).", "Together these used 6.4 vCPU-minutes.", "Of these, the runs added for a study of the band edges with spin–orbit coupling (methods run: r²SCAN+SOC) used 64 vCPU-seconds.", "A calculation may also rest on runs that weren't added for it."]}}